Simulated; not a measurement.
{"formula": "Sc7Sn3C2", "space_group": "Cmmm", "property": "relaxed structure and formation energy", "method": {"name": "r²SCAN", "program": "dft", "known_error": "On alloys and other crystals with few anions or none in our tests, it missed measured formation enthalpies by 0.05 eV per atom and volumes by 1.5% on average. Its competing phases and elements may have used any of our builds. Put on one zero, their energies agreed within 0.13 meV per atom in nine of ten, but about one magnetic run in fifty ended in another state."}, "notes": ["A learned potential took the relaxation's first steps, and DFT finished it. No distortion of lower symmetry was looked for, except any that an order of spins or orbitals brings, so the crystal may be unstable against one.", "The values with spin–orbit coupling rest on a further run, with no atom moved. All the others leave it out.", "The hull is built from a list of measured and predicted phases of these elements, in the same method. Most of those were relaxed by a learned potential and then loosely by DFT, which in a few left the potential's cell as it was.", "In our tests the cohesive energies of 22 transition metals missed by 0.4 eV per atom on average, and a compound carries its elements' errors in proportion.", "The states at the Fermi level are averaged over about 0.1 eV.", "A label such as Sc1 counts that element's sites, in the structure's order.", "Our list of phases has no other structure of this formula, so none was compared.", "r²SCAN puts grey tin, the reference for Sn, about 0.1 eV per atom too far below white tin, the metal (against the real difference in Mehl et al., arXiv:2010.07168). So a metal's formation energy can be about 0.1 eV too high for each Sn atom, as our fit to measured intermetallics also finds, with a wide scatter. That changes its energy above the hull only where elemental Sn is a competing phase."], "structure": {"cell": {"a": 4.518, "b": 23.07, "c": 4.456}, "sites": [["Sc", "2a", 0, 0, 0], ["Sc", "4i", 0, 0.1977, 0], ["Sc", "4i", 0, 0.4005, 0], ["Sc", "4j", 0, 0.0969, 0.5], ["Sn", "2c", 0.5, 0, 0.5], ["Sn", "4j", 0, 0.3091, 0.5], ["C", "4i", 0, 0.0986, 0]], "relaxed_in": "r²SCAN", "before_relaxation": {"source": "a calculated one from the Alexandria database", "space_group": "Cmmm", "cell": {"a": 4.534, "b": 23.086, "c": 4.473}, "sites": [["Sc", "2a", 0, 0, 0], ["Sc", "4i", 0, 0.1978, 0], ["Sc", "4i", 0, 0.4003, 0], ["Sc", "4j", 0, 0.0969, 0.5], ["Sn", "2c", 0.5, 0, 0.5], ["Sn", "4j", 0, 0.3084, 0.5], ["C", "4i", 0, 0.0988, 0]]}}, "values": {"formation_energy_eV_per_atom": -0.832, "energy_above_hull_meV_per_atom": 41, "cohesive_energy_eV_per_atom": 5.27, "band_gap_eV": 0.0, "states_at_fermi_level_per_eV_per_atom": 0.42, "unenhanced_sommerfeld_coefficient_mJ_per_K2_per_mol_of_atoms": 0.99, "density_g_per_cm3": 4.97, "volume_Å3_per_atom": 19.36, "magnetic_order": "none", "formation_energy_with_spin_orbit_eV_per_atom": -0.832, "band_gap_with_spin_orbit_eV": 0.0, "states_at_fermi_level_with_spin_orbit_per_eV_per_atom": 0.42, "dimensions_of_bonding": 3, "is_polar": false, "nearest_neighbours_Å": {"Sc–C": 2.23, "Sc–Sn": 3.07}, "neighbours": {"Sc1, Sc3 and Sc4": "2 C at 2.23 to 2.28 Å (178 to 180° apart), 8 Sc at 3.16 to 3.22 Å and 4 Sn at 3.07 to 3.20 Å", "Sc2": "1 C at 2.29 Å, 6 Sn (4 at 3.18 and 2 at 3.40 Å) and 6 Sc (2 at 3.20, 2 at 3.22 and 2 at 3.31 Å)", "Sn1": "12 Sc (4 at 3.17, 4 at 3.18 and 4 at 3.20 Å) [cuboctahedron]", "Sn2": "10 Sc at 3.07 to 3.40 Å and 2 Sn at 3.54 Å", "C": "6 Sc at 2.23 to 2.29 Å [CSc₆ octahedron]"}, "lowest_mixture_of_other_formulas": [{"formula": "Sc4Sn2C", "space_group": "I4/mmm", "share_of_atoms": 0.583, "formation_energy_eV_per_atom": -0.855, "structure_is_from": "Alexandria"}, {"formula": "Sc3SnC", "space_group": "Pm-3m", "share_of_atoms": 0.417, "formation_energy_eV_per_atom": -0.898, "structure_is_from": "the Materials Project"}], "energy_above_that_mixture_meV_per_atom": 41}, "notes_on_the_results": {"notes": ["The formation energy is relative to hcp Sc (ferromagnetic in r²SCAN, unlike the real metal; the moments lower that metal by about 40 meV per Sc atom), grey Sn and graphite.", "No lower state came from starting with parallel or opposed spins."]}, "run_times": {"relaxation_and_ground_state": ["The learned potential PET-MAD, first guess at the structure, which DFT may not use (12 atoms): 14 s on 4 vCPUs (AMD EPYC).", "r²SCAN single point, 9 runs (12 atoms): from 10 s (128 k-points, light settings) to 34 s (128 k-points, spin-polarised, light settings) on 4 vCPUs (AMD EPYC), summing to 2.9 min.", "r²SCAN single point, 5 runs: from 9 s (12 atoms, 432 k-points) to 25 s (24 atoms, 98 k-points, spin-polarised, light settings) on 16 vCPUs (AMD EPYC), summing to 90 s.", "r²SCAN relaxation (12 atoms, 160 k-points, 5 steps): 13 s on 16 vCPUs (AMD EPYC).", "r²SCAN single point with band energies (12 atoms, 243 k-points, bands at 177 k-points): 13 s on 16 vCPUs (AMD EPYC).", "r²SCAN single point with density of states (12 atoms, 100 k-points, 800-point k-mesh for the density of states): 14 s on 16 vCPUs (AMD EPYC).", "r²SCAN+SOC single point with density of states (12 atoms, 100 k-points, 800-point k-mesh for the density of states): 40 s on 16 vCPUs (AMD EPYC).", "Together these used 58 vCPU-minutes."]}}